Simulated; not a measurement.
{"formula": "ZnBeGe2N4", "space_group": "I-4", "property": "effective masses", "method": {"name": "r²SCAN without spin–orbit coupling or phonons, as the bare bands' conductivity masses, averaged over each edge's carriers at 300 K", "program": "The DFT code and BoltzTraP2 26.3.1", "known_error": "In our tests against HSE06 with spin–orbit coupling, r²SCAN's mean masses were 8% off for the electrons of 12 semiconductors and 13% off for the holes of nine, which were mostly too light."}, "notes": ["A carrier's mass is the harmonic mean over directions.", "The distance to the next band is the least at one k-point, among the states within 0.1 eV of the edge.", "The remaining notes are on the crystal's structure and ground state.", "The gap in r²SCAN is typically 20 to 30% too narrow, by our tests."], "structure": {"cell": {"a": 4.352, "c": 8.648}, "sites": [["Zn", "2a", 0, 0, 0], ["Be", "2c", 0, 0.5, 0.25], ["Ge", "2b", 0, 0, 0.5], ["Ge", "2d", 0, 0.5, 0.75], ["N", "8g", 0.2286, 0.2429, 0.3658]], "relaxed_in": "r²SCAN", "starting_structure": "a calculated one from the Open Quantum Materials Database"}, "values": {"electron_mass_mₑ": 0.27, "electron_masses_by_direction_mₑ": {"in the ab plane": 0.27, "along c": 0.28}, "electron_density_of_states_mass_mₑ": 0.26, "effective_density_of_conduction_states_at_300_K_per_cm3": 3.4e+18, "conduction_bottom_at": "Γ", "distance_to_the_next_conduction_band_eV": 0.9, "hole_mass_mₑ": 0.91, "hole_masses_by_direction_mₑ": {"in the ab plane": 0.85, "along c": 1.1}, "hole_density_of_states_mass_mₑ": 2.3, "effective_density_of_valence_states_at_300_K_per_cm3": 8.9e+19, "valence_top_at": "Γ", "distance_to_the_next_valence_band_eV": 0.0}, "ground_state": {"method": "r²SCAN", "program": "dft", "energy_above_hull_meV_per_atom": 38, "magnetic_order": "none"}, "notes_on_the_results": {"notes": ["Two bands meet at the valence top."]}, "run_times": {"this_property": ["r²SCAN single point with band energies, 5 runs (8 atoms, 128 k-points): from 8 s (bands at 92 k-points) to 18 s (bands at 320 k-points) on 4 vCPUs (AMD EPYC), summing to 77 s.", "BoltzTraP2, band interpolation and Boltzmann transport (8 atoms, 4 bands, 618 irreducible k-points): 10 s on 4 vCPUs (AMD EPYC).", "Together these used 5.8 vCPU-minutes."]}}